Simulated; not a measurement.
{"formula": "LaScSe3", "space_group": "Pnma", "property": "effective masses", "method": {"name": "r²SCAN+rVV10 without spin–orbit coupling or phonons, as the bare bands' conductivity masses, averaged over each edge's carriers at 300 K", "program": "The DFT code and BoltzTraP2 26.3.1"}, "notes": ["A carrier's mass is the harmonic mean over directions.", "The distance to the next band is the least at one k-point, among the states within 0.1 eV of the edge."], "caution": "Some of these results are doubtful; see the notes after them.", "values": {"electron_mass_mₑ": 0.54, "electron_masses_by_direction_mₑ": {"along b": 0.42, "along a": 0.56, "along c": 0.72}, "electron_density_of_states_mass_mₑ": 0.56, "effective_density_of_conduction_states_at_300_K_per_cm3": 1e+19, "conduction_bottom_at": "Γ", "distance_to_the_next_conduction_band_eV": 0.35, "hole_mass_mₑ": 0.5, "hole_masses_by_direction_mₑ": {"along b": 0.37, "along a": 0.38, "along c": 1.6}, "hole_density_of_states_mass_mₑ": 0.56, "effective_density_of_valence_states_at_300_K_per_cm3": 1.1e+19, "valence_top_at": "Γ", "distance_to_the_next_valence_band_eV": 0.05}, "structure": {"cell": {"a": 8.43, "b": 4.096, "c": 14.088}, "sites": [["La", "4c", 0.0862, 0.25, 0.1735], ["Sc", "4c", 0.3401, 0.25, 0.9469], ["Se", "4c", 0.19, 0.25, 0.784], ["Se", "4c", 0.3433, 0.25, 0.514], ["Se", "4c", 0.4784, 0.25, 0.1152]], "relaxed_in": "r²SCAN+rVV10", "starting_structure": "a calculated one from the Alexandria database"}, "ground_state": {"method": "r²SCAN+rVV10", "program": "dft", "energy_above_hull_meV_per_atom": 21, "magnetic_order": "none"}, "notes_on_the_results": {"notes": ["The gap of these bands, 0.23 eV, is well under HSE06's with spin–orbit coupling, 0.51, so their edges may be other states than the real ones, or have other shapes.", "The remaining notes are on the crystal's structure and ground state.", "The crystal lies 21 meV per atom above another structure of this formula, one from our own calculations in space group Pnma too but with its atoms arranged differently.", "In r²SCAN+rVV10, a gap as narrow as this crystal's is often half the real one, or less."], "on_the_method": {"known_error": "These bands' gap is far from HSE06's, which our tests don't cover, and a light band's mass can then be off by a factor of two or more."}}, "run_times": {"this_property": ["r²SCAN+rVV10 single point with band energies, 6 runs (20 atoms, 48 k-points): from 18 s (bands at 32 k-points) to 54 s (bands at 320 k-points) on 16 vCPUs (AMD EPYC), summing to 4.0 min.", "BoltzTraP2, band interpolation and Boltzmann transport (20 atoms, 4 bands, 343 irreducible k-points): 6 s on 4 vCPUs (Intel Xeon).", "Together these used 65 vCPU-minutes."]}}